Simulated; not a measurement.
{"formula": "CoPd2Pt6", "space_group": "P-6m2", "property": "orbital make-up of the electronic states", "method": {"name": "r²SCAN, with Löwdin's projections of the states", "program": "our DFT code", "known_error": "In our tests on 61 crystals, our DFT code and VASP agreed within 0.05 eV on a centre and 1 point on a share nine times in ten, but another choice of orbitals often changes a share by 10 to 60% of itself, and typically moves a centre by 0.1 eV, or by 0.3 for an early metal's d and 0.7 for a metal's p."}, "notes": ["Our DFT code projects the states on free atoms' orbitals, made orthogonal by Löwdin's method, and our own script averages over energy, so counts and shares are approximate.", "A shell's centre is the mean energy of the middle 80% of its filled states, over all its element's atoms, and its marks are the means around their 10% and 90% points. Its count includes its share of the bonds, so a formally empty shell has one too.", "Energies are from the Fermi level, and states are counted down to −12 eV. A shell may have gaps between its marks, so its centre is a mean and needn't be a level. Weight in a distant band can pull a mark far out, and the centre too.", "Densities of states are of both spins, and are converged to about 5%, except beside narrow peaks and in dips. Those at the Fermi level are averaged over about 0.1 eV, so beside a steep edge they take in its tail.", "The rest of the states lies in shells that aren't named, such as most elements' outer s, or in no orbital, as between the atoms. Most metals' empty p shells aren't projected on, so their neighbours' counts and shares take in part of that weight.", "These states are calculated without spin–orbit coupling, which would split Pt 5d.", "The remaining notes are on the crystal's structure and ground state.", "r²SCAN puts the magnetic metals Cr, Fe and Co too low in energy beside many of their compounds, so one that has been made can seem unstable, most of all where that element is among its competing phases.", "r²SCAN can give a metal moments that are too large, or that the real one lacks, and can choose the wrong order."], "values": {"filled_shells": {"Co 3d": {"electrons_per_atom": 7.6, "centre_eV": -3.05, "lower_mark_eV": -5.3, "upper_mark_eV": -0.9}, "Pd 4d": {"electrons_per_atom": 9.3, "centre_eV": -2.6, "lower_mark_eV": -5.0, "upper_mark_eV": -0.5}, "Pt 5d": {"electrons_per_atom": 8.9, "centre_eV": -3.4, "lower_mark_eV": -6.0, "upper_mark_eV": -0.7}}, "states_at_the_fermi_level_per_eV_per_atom": 1.11, "mean_states_per_eV_per_atom_in_ranges_from_the_fermi_level": {"−1.5 to 0 eV": 1.38, "−0.3 to 0 eV": 1.43, "0 to 0.3 eV": 0.96, "0 to 1.5 eV": 0.65}, "shares_at_the_fermi_level_percent": {"Pt 5d": 54, "Pd 4d": 28, "Co 3d": 12, "the rest": 7}, "states_at_the_fermi_level_per_eV_per_atom_of_its_element": {"Co 3d": 1.17, "Pd 4d": 1.38, "Pt 5d": 0.9}}, "structure": {"cell": {"a": 2.725, "c": 21.004}, "sites": [["Co", "1a", 0, 0, 0], ["Pd", "2h", "1/3", "2/3", 0.3266], ["Pt", "2g", 0, 0, 0.2142], ["Pt", "2g", 0, 0, 0.4378], ["Pt", "2h", "1/3", "2/3", 0.0988]], "relaxed_in": "r²SCAN", "starting_structure": "a calculated one from the Alexandria database"}, "ground_state": {"method": "r²SCAN", "program": "our DFT code", "energy_above_hull_meV_per_atom": 73, "magnetic_order": "antiferromagnetic"}, "notes_on_the_results": {"notes": ["Within 1.5 eV of the Fermi level the density of states, per eV and atom and averaged over about 0.1 eV, is highest (1.59) at −0.60 eV. Within 1.5 eV of the Fermi level it is lowest (0.29) at the upper end of that range."]}, "run_times": {"this_property": ["Our DFT code, r²SCAN single point with density of states (18 atoms, 675 k-points, 2,352-point k-mesh for the density of states, spin-polarised): 2.6 min on 16 vCPUs (AMD EPYC)."]}}